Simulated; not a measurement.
{"formula": "C8H10K2N2Zn", "space_group": "C2/c", "property": "surface energy and band edges", "of": {"face": "(1 1 0)", "terminations": ["N, with H at 0.13 Å and H at 0.25 Å beneath it as cut", "H, with ZnHC4 at 0.39 Å beneath it as cut"]}, "method": {"name": "r²SCAN+rVV10 on a slab", "program": "dft"}, "notes": ["The cut breaks 6.1 K–C (2.92 to 3.20 Å), 1.5 K–N (2.95 Å) and 1.5 Zn–C (2.02 Å) bonds per nm², for the two new faces together.", "The slab's two sides differ, so its energy and stress are their means, and any pair of numbers is in the order of the terminations.", "The slab is bare and stoichiometric. A learned potential (PET-OMat) chose its cut.", "The remaining notes are on the crystal's structure and ground state.", "The gap in r²SCAN+rVV10 is typically 20 to 30% too narrow, by our tests."], "caution": "Some of these results are doubtful; see the notes after them.", "values": {"mean_surface_energy_J_per_m2": null, "ionisation_energy_eV": null, "electron_affinity_eV": null}, "structure": {"cell": {"a": 14.693, "b": 12.473, "c": 7.048, "beta": 111.52}, "sites": [["K", "4c", 0.25, 0.25, 0], ["K", "4e", 0, 0.1121, 0.25], ["Zn", "4e", 0, 0.8196, 0.25], ["C", "8f", 0.0752, 0.2656, 0.6118], ["C", "8f", 0.0994, 0.0889, 0.96], ["C", "8f", 0.1259, 0.3039, 0.5241], ["C", "8f", 0.1607, 0.0329, 0.0853], ["N", "8f", 0.119, 0.4199, 0.0441], ["H", "8f", 0.059, 0.3873, 0.0616], ["H", "8f", 0.1028, 0.4174, 0.8907], ["H", "8f", 0.1189, 0.499, 0.0789], ["H", "8f", 0.1692, 0.3364, 0.4446], ["H", "8f", 0.2126, 0.0172, 0.6964]], "relaxed_in": "r²SCAN+rVV10", "starting_structure": "a measured one from the Crystallography Open Database", "slab": {"atoms": 138, "thickness_A": 27.6, "surface_cell": {"a": 7.05, "b": 9.64, "gamma": 73.8}}}, "ground_state": {"method": "r²SCAN+rVV10", "program": "dft", "energy_above_hull_meV_per_atom": 384, "magnetic_order": "none"}, "notes_on_the_results": {"notes": ["As cut, the slab has an electric field inside, from a polar cut or from charge that passes between its sides, and it wasn't relaxed. Another termination of this face needn't have one. Such a field tilts a slab's levels, and makes its energy depend on its thickness. So its figures are unreliable, and none is given as a value.", "The remaining notes are on the crystal's structure and ground state.", "Its volume ends 7% smaller than in the measured structure from which it began."], "on_the_method": {"known_error": "None applies, since it gives no value."}}, "run_times": {"this_property": ["The learned potential PET-OMat, first guess at the structure, which DFT may not use (46 atoms): 11 s on 4 vCPUs (Intel Xeon).", "The learned potential PET-OMat, screening and relaxations of candidate slabs, 5 runs: from 4.5 min (at most 128 atoms, 1 face) to 17 min (at most 200 atoms, 6 faces) on 16 vCPUs (AMD EPYC), summing to 50 min.", "r²SCAN+rVV10 relaxation in a fixed cell, 6 runs (cell with vacuum): from 33 s (92 atoms, 6 k-points, 6 steps) to 3.1 min (92 atoms, 6 k-points, 27 steps) on 16 vCPUs (AMD EPYC), summing to 8.8 min.", "r²SCAN+rVV10 single point, 18 runs: from 9 s (46 atoms, 24 k-points) to 7.1 min (138 atoms, 48 k-points, cell with vacuum) on 16 vCPUs (AMD EPYC), summing to 23 min.", "r²SCAN+rVV10 single point with band energies, 5 runs: from 6 s (46 atoms, 12 k-points, bands at 1 k-point) to 91 s (138 atoms, 6 k-points, bands at 14 k-points, cell with vacuum) on 16 vCPUs (AMD EPYC), summing to 4.3 min.", "HSE06 single point with band energies (46 atoms, 12 k-points, bands at 2 k-points): 22 s on 16 vCPUs (AMD EPYC).", "HSE06 single point, 3 runs (92 atoms, cell with vacuum): from 50 s (2 k-points) to 1.9 min (4 k-points) on 16 vCPUs (AMD EPYC), summing to 3.6 min.", "Together these used 24 vCPU-hours.", "These runs were for 5 cuts of its faces together."]}}